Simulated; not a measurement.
{"formula": "Y2Mo4O15", "space_group": "P2_1/c", "property": "point defect", "of": {"defect": "Gd on Y's site"}, "method": {"name": "HSE06 supercell at one k-point, with the atoms held where r²SCAN left them after a search in PBEsol, and corrected for its size, with the 4f electrons of Gd held in the core, as many as Gd³⁺ has", "program": "VASP 6.6.1, with our DFT code for the band gap and the permittivities, and pydefect 0.10.1 for the correction", "known_error": "This sort of defect wasn't checked systematically, but donors' levels deeper than 0.1 eV were 0.3 eV from measured ones on average, and anion vacancies' 0.5 eV; any level at which the 4f shell of Gd gains or loses an electron is missing, and so is any charge that needs one."}, "notes": ["Charges from +2 to −2 were calculated, in a supercell of 84 atoms whose images lie 11.0 Å apart. There, at one mean-value k-point, away from Γ, VASP relaxed 17 defect structures with PBEsol, and then, with r²SCAN, the best at each charge that the defect held. A relaxation stops, often at its first step in the second functional, once it is predicted to gain under 4 meV more in the first or 8 meV in the second, and that gain is counted. One that runs out of steps may have up to 50 meV left. The size correction (after Kumagai and Oba) uses a static permittivity of 8.0 to 9.1 by axis.", "The 4f electrons of Gd are held in the core, so any band edge, level or trapping that they would bring is left out.", "An electron that might trap itself beside it wasn't sought. This Gd has no valence electron left to give once the defect's charge is 0, so at +2 the further holes are on the host's atoms. Only the nearest neighbours are listed, so longer bonds may be left out.", "In such a compound of Mo, HSE06's gap may be too wide as well as too narrow, and the levels' depths err with it.", "The remaining notes are on the crystal's structure and ground state.", "In a wide-gap oxide of Ti, V, Nb, Ta, Mo or W, the gap in r²SCAN is typically 0 to 15% below the measured edge of absorption, by our tests."], "caution": "Some of these results are doubtful; see the notes after them.", "structure": {"cell": {"a": 6.818, "b": 9.605, "c": 10.587, "beta": 105.27}, "sites": [["Y", "4e", 0.2892, 0.0231, 0.7246], ["Mo", "4e", 0.1196, 0.0962, 0.1551], ["Mo", "4e", 0.4195, 0.7435, 0.9893], ["O", "2a", 0, 0, 0], ["O", "4e", 0.0523, 0.0292, 0.2914], ["O", "4e", 0.1108, 0.2227, 0.6461], ["O", "4e", 0.2557, 0.6352, 0.3843], ["O", "4e", 0.2814, 0.6529, 0.0821], ["O", "4e", 0.3767, 0.0567, 0.1812], ["O", "4e", 0.3802, 0.168, 0.9006], ["O", "4e", 0.4791, 0.1266, 0.6039]], "relaxed_in": "r²SCAN", "starting_structure": "a measured one from the Crystallography Open Database"}, "values": {"host_band_gap_eV": 4.8, "stable_charges": null, "transition_levels": [{"charges": "+2/+1", "above_valence_band_eV": null, "below_conduction_band_eV": null}, {"charges": "+1/0", "above_valence_band_eV": null, "below_conduction_band_eV": null}]}, "ground_state": {"method": "r²SCAN", "program": "our DFT code", "energy_above_hull_meV_per_atom": 0, "magnetic_order": "none"}, "notes_on_the_results": {"notes": ["VASP then ran HSE06 on three of the defect's structures and on the perfect cell, with the atoms held. Those are the states that were stable in r²SCAN or might become so, and the hybrid hasn't tested any other charge. The valence-band top is the perfect cell's highest level, moved by r²SCAN's step from its k-point to the true top, and the gap of 4.8 eV is HSE06's by our DFT code.", "The study in r²SCAN has these doubts. A hole traps itself beside it by 0.73 eV, and in the perfect crystal by 0.76 eV, so the defect hardly binds it, and the energy and levels at a charge of +1 aren't counted. The hybrid ran only on its structures, so a level beside a charge of +1 isn't settled here either.", "As the Fermi level rises through the gap, the defect's charge seems to go from +2 to +1, then 0. (+2/+1) isn't settled, and came out 0.41 eV above the valence-band top and 4.39 eV below the conduction-band bottom. (+1/0) isn't settled, and came out 0.45 eV above the valence-band top and 4.35 eV below the conduction-band bottom. No negative state was found to be stable in the gap.", "Counting from the valence-band top, the study from r²SCAN's energies, in the same gap, has (+1/0) at 0.73 eV. That study's energy at a charge of +1 isn't plain r²SCAN's, whose self-interaction tends to spread a carrier. The trapped hole's energy is taken from its orbital, as calculated in the same structure without that carrier. Not all of that study's levels are settled.", "At a charge of 0, it has 7 O at 2.28 to 2.38 Å, where Y had 7 O at 2.26 to 2.36 Å. At a charge of +1, with one unpaired electron and 61% of the atoms' spin on one O, it has 7 O at 2.27 to 2.42 Å, where Y had 7 O at 2.26 to 2.36 Å. At a charge of +2, it has 7 O at 2.19 to 2.47 Å, where Y had 7 O at 2.26 to 2.36 Å, and lies 0.4 Å off the site, and one O atom has moved 1.0 Å off its site, and two O have formed a bond of 1.50 Å.", "At a charge of +2, HSE06 leaves a force of 1.9 eV/Å, net of any in the perfect cell, on an atom, so that state might gain up to some tenths of an eV by relaxing. With self-interaction taken out, the study in r²SCAN traps a hole 0.73 eV from the valence-band top, at a charge of +1. Methods can differ by half an eV or more on such a carrier, even on one structure."]}, "run_times": {"this_property": ["Our DFT code, r²SCAN single point (42 atoms, 20 k-points): 65 s on 4 vCPUs (Intel Xeon Platinum 8259CL).", "Our DFT code, HSE06 single point with band energies (42 atoms, 12 k-points, bands at 2 k-points): 2.4 min on 32 vCPUs (AMD EPYC).", "Our DFT code, r²SCAN single point with band energies (42 atoms, 36 k-points, bands at 4 k-points): 15 s on 16 vCPUs (AMD EPYC).", "Our DFT code, r²SCAN DFPT Γ-point phonons, permittivity and Born charges with their ground state (42 atoms, 20 k-points, further k-points of its own for the field's response): 2.8 min on 16 vCPUs (AMD EPYC).", "pydefect, finite-size charge corrections, 22 runs: 2 to 6 s each on 4 vCPUs, summing to 67 s.", "Its runs, timed or not, include those on the perfect crystal, and the semilocal search for the defect's structures."]}}